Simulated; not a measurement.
{"material": "amorphous SiO₂/largely crystalline HfO₂ with an oxide layer of 50% Gd and 50% Tm", "family": "dipole layers between amorphous silica and largely crystalline hafnia", "design": {"dopant": "Tm", "codopant": "Gd", "share": 50}, "added_cations_1e14_per_cm2": {"Gd": 3.63, "Tm": 3.63}, "method": "Learned potentials made this structure. NEP89 quenched the two films, and PET-MAD relaxed them, and then, with every mass set to 25 u, melted the middle of the stack at 5000 K, held it at 3200 K for 4.5 ps, cooled it to 1400 K in 9 ps and then to 100 K, and relaxed it. r²SCAN in VASP at 420 eV (PAW, Γ point, dipole correction) then relaxed it for up to 12 steps, towards 0.12 eV/Å. Atoms tagged 0 stayed where the potentials put them, and those tagged 2 moved as one body. A threshold shift is the vacuum step of a blank, which is the same stack with a layer of HfO₂, less this stack's. The learned potential is poor for open 4f shells, so it melted Y in place of Gd, and only the DFT relaxation tells the two apart. There Gd is trivalent, with its 4f electrons held in the core, so their levels are left out of the gap. The learned potential is poor for open 4f shells, so it melted Lu in place of Tm, and only the DFT relaxation tells the two apart. There Tm is trivalent, with its 4f electrons held in the core, so their levels are left out of the gap. Our DFT code has no PAW file of Eu, Gd or Yb with 4f in the core, so VASP calculated these cells. The undoped ones are our DFT code's.", "check_against_measurements": "This method missed its check: for six elements, differences between mean shifts were 0.32 V off, where 0.25 was allowed and predicting no change gives 0.44. That supports a large change's direction, and not its size. The other quantities are unchecked. Measured with Gd alone, in other stacks: about −0.35 V from a cap of unknown dose, though +0.11 V without the gate's silicon overlayer (Caraveo-Frescas et al., Applied Physics Letters, 2012). No measured shift was compared for Tm.", "limits": "There is no silicon channel, gate metal or fixed charge, and the layer was put at the interface by hand. The potentials have no explicit long-range electrostatics. PET-MAD's energies favour large dipoles more than r²SCAN's do, so it probably exaggerates differences between layers. The slab's free faces can set its gap. The melt's height is fixed by an assumed volume for each oxide, which the added thickness mostly repeats.", "note": "This is one small glass. Its step scatters from glass to glass by 0.6 to 1.2 V, depending on the layer, so only the mean of many is a prediction. A state's shares are of its weight inside VASP's PAW spheres, and another division would give other shares.", "caution": "Some of these results are doubtful; see the notes after them.", "zero_of_the_shifts": "The blank only adds HfO₂ to HfO₂, which should shift nothing, yet its vacuum step lies 0.26 ± 0.05 V from that of the stack with no layer, for an unknown cause. So the zero of these shifts is unsure by about that much, and those from the blank were mostly more negative than the measured ones.", "threshold_shift_of_all_cells_V": {"mean": -0.281, "standard_error": 0.082, "cells": 128, "mean_from_the_stack_with_no_layer": -0.016}, "r2SCAN": {"vacuum_step_hafnia_less_silica_eV": 1.211, "slab_gap_eV": 1.899, "highest_filled_state_shares": {"Si": 0.0, "O": 0.91, "Hf": 0.09, "Gd": 0.0, "Tm": 0.0}, "lowest_empty_state_shares": {"Si": 0.31, "O": 0.65, "Hf": 0.0, "Gd": 0.03, "Tm": 0.01}, "threshold_shift_V": -2.751, "largest_force_left_eV_per_angstrom": 0.153, "dopants": {"Gd": {"effective_coordination_number": 5.11, "oxygen_bond_angstrom": 2.27, "share_of_its_oxygens_on_Si": 0.5, "share_of_its_oxygens_on_Hf": 0.38}, "Tm": {"effective_coordination_number": 4.89, "oxygen_bond_angstrom": 2.191, "share_of_its_oxygens_on_Si": 0.5, "share_of_its_oxygens_on_Hf": 0.6}}, "Si_O_Si_bridges": 39, "oxygens_on_one_Si": 17, "O_O_bonds": 0}, "structure_from_the_learned_potentials": {"cell_angstrom": [10.5, 10.5, 30.0], "elements": "Si O Si O O O O Si Si Si O Si Si O O O O O Si O O O Si Si O O Si O O Si Si O Si O O O O O Si O O Si O O O O O Si Si O O O O Si Si O O O O O O Si Si O O O O Si O Si O O O Hf Hf O Hf Hf O Hf Hf O O O O O O O O O Hf Hf Hf O O O O O O O Hf Hf Hf Hf O O O O Hf O O O Hf O O Hf O O O O O Hf O O O O O Hf O O O O Hf O Hf Hf Hf Hf O O O O O Hf O Gd O O O Tm O O O Tm Tm O Gd Tm Gd O Gd O O O", "tags": "11111001000011011001110101010110000100111000010100101100000111001011101122211121121121111122211112121112121211111212221211212212111211111211122111111111111111111111", "positions_angstrom": [[7.277, 5.816, 10.171], [9.53, 0.847, 15.719], [1.612, 4.073, 10.892], [3.892, 7.995, 16.935], [7.676, 5.651, 13.805], [4.228, 0.771, 6.31], [3.615, 0.023, 8.665], [10.292, 6.38, 10.493], [8.544, 1.323, 6.426], [1.654, 8.799, 6.931], [7.317, 7.693, 6.408], [6.32, 3.353, 6.462], [5.027, 7.782, 11.226], [7.112, 4.147, 10.115], [10.498, 6.438, 8.852], [4.347, 7.614, 12.635], [0.285, 4.917, 11.272], [3.289, 8.769, 6.761], [4.272, 9.977, 7.28], [5.945, 0.649, 12.718], [7.116, 1.454, 14.781], [5.855, 6.902, 15.183], [1.027, 1.058, 6.142], [5.925, 3.139, 9.528], [3.034, 5.487, 8.327], [5.629, 1.714, 10.332], [7.544, 6.204, 7.05], [8.728, 6.131, 10.775], [8.376, 9.32, 8.291], [3.239, 1.503, 15.935], [6.4, 5.317, 14.797], [3.107, 3.1, 7.436], [0.102, 6.146, 7.272], [7.594, 2.522, 5.878], [7.888, 10.376, 6.01], [4.463, 1.701, 14.753], [9.104, 5.886, 6.743], [1.35, 9.315, 8.472], [1.958, 1.126, 11.782], [8.616, 0.403, 10.694], [0.405, 7.529, 11.381], [2.081, 4.222, 7.972], [1.308, 1.248, 7.747], [0.946, 4.78, 6.964], [2.177, 1.953, 5.364], [2.532, 0.123, 15.731], [8.712, 1.345, 8.071], [5.103, 0.476, 11.352], [7.343, 9.203, 7.011], [6.665, 4.953, 6.47], [5.52, 9.753, 14.989], [1.139, 9.95, 5.883], [5.272, 9.416, 10.84], [3.781, 5.543, 9.762], [8.544, 0.18, 9.195], [5.803, 9.532, 7.402], [6.145, 2.661, 7.941], [0.892, 7.412, 6.622], [7.179, 6.339, 8.629], [5.058, 4.83, 13.935], [1.454, 3.621, 9.356], [5.779, 0.723, 14.368], [2.012, 0.276, 8.859], [4.918, 3.121, 5.626], [2.847, 5.108, 11.047], [10.025, 1.533, 5.782], [1.518, 0.804, 10.264], [9.214, 10.06, 16.627], [4.727, 4.22, 9.68], [3.613, 2.255, 6.136], [4.203, 7.077, 9.966], [7.457, 9.16, 20.14], [2.105, 9.668, 22.788], [9.111, 7.996, 23.918], [0.372, 5.56, 22.31], [0.386, 3.641, 21.11], [9.052, 2.613, 21.72], [0.326, 4.381, 19.21], [9.12, 4.57, 22.815], [9.924, 6.953, 16.526], [5.668, 8.036, 20.302], [7.362, 6.752, 24.046], [9.232, 1.816, 19.822], [7.347, 1.151, 21.468], [5.609, 1.604, 23.492], [4.149, 6.427, 20.232], [7.392, 6.401, 20.34], [2.073, 5.157, 14.231], [3.711, 5.224, 16.389], [5.908, 7.403, 18.335], [3.852, 0.269, 23.325], [7.353, 0.268, 23.336], [5.608, 8.005, 23.911], [4.334, 9.423, 20.051], [3.873, 3.688, 21.245], [1.402, 6.817, 16.978], [2.038, 10.132, 18.392], [3.864, 9.191, 24.628], [9.192, 10.438, 18.206], [9.112, 1.6, 23.508], [0.407, 0.507, 19.523], [1.748, 4.608, 16.452], [3.765, 0.665, 19.338], [3.872, 5.563, 22.308], [3.908, 1.72, 17.398], [2.111, 1.604, 23.49], [0.049, 6.074, 20.318], [2.1, 7.098, 22.111], [7.467, 5.855, 18.295], [3.858, 1.171, 21.488], [0.552, 3.223, 17.517], [7.949, 6.457, 16.415], [2.186, 2.624, 21.732], [5.622, 4.577, 22.805], [10.473, 9.009, 16.439], [0.351, 0.266, 23.335], [5.602, 7.097, 22.106], [3.861, 6.75, 24.049], [6.37, 6.804, 11.099], [0.357, 9.186, 24.636], [10.289, 5.015, 15.852], [5.862, 8.816, 16.793], [7.351, 9.189, 24.636], [0.958, 0.45, 12.798], [2.121, 4.574, 22.806], [0.362, 6.746, 24.055], [7.362, 3.67, 21.245], [7.377, 5.561, 22.308], [2.076, 1.801, 19.793], [9.826, 7.194, 14.458], [7.507, 2.073, 17.744], [5.61, 9.669, 22.776], [7.42, 0.756, 19.297], [0.059, 9.293, 20.327], [3.986, 6.085, 18.244], [9.18, 7.93, 20.254], [5.602, 2.676, 21.672], [2.108, 8.0, 23.916], [5.558, 1.882, 19.623], [2.107, 8.239, 14.67], [0.4, 1.167, 21.556], [9.114, 7.093, 22.11], [9.105, 9.664, 22.79], [2.066, 8.888, 16.638], [5.93, 10.28, 18.024], [9.896, 5.066, 13.666], [9.459, 3.081, 14.097], [8.958, 4.535, 18.426], [2.217, 4.935, 18.541], [3.7, 6.805, 14.549], [1.928, 2.832, 11.937], [5.615, 4.85, 18.425], [2.403, 2.828, 15.477], [3.391, 3.639, 13.75], [7.79, 7.842, 14.345], [3.558, 0.805, 11.82], [9.04, 3.02, 16.401], [5.698, 2.989, 17.46], [8.878, 1.061, 13.538], [8.892, 9.406, 13.409], [0.489, 8.721, 13.25], [9.114, 7.299, 18.395], [6.75, 4.183, 15.931], [7.903, 9.139, 16.214]]}, "structure_after_r2SCAN": {"cell_angstrom": [10.5, 10.5, 30.0], "elements": "Si O Si O O O O Si Si Si O Si Si O O O O O Si O O O Si Si O O Si O O Si Si O Si O O O O O Si O O Si O O O O O Si Si O O O O Si Si O O O O O O Si Si O O O O Si O Si O O O Hf Hf O Hf Hf O Hf Hf O O O O O O O O O Hf Hf Hf O O O O O O O Hf Hf Hf Hf O O O O Hf O O O Hf O O Hf O O O O O Hf O O O O O Hf O O O O Hf O Hf Hf Hf Hf O O O O O Hf O Gd O O O Tm O O O Tm Tm O Gd Tm Gd O Gd O O O", "tags": "11111001000011011001110101010110000100111000010100101100000111001011101122211121121121111122211112121112121211111212221211212212111211111211122111111111111111111111", "positions_angstrom": [[7.35, 5.843, 10.182], [9.779, 0.712, 15.443], [1.698, 4.093, 10.86], [4.188, 7.873, 16.743], [7.909, 5.571, 13.516], [4.228, 0.771, 6.31], [3.615, 0.023, 8.665], [10.366, 6.409, 10.482], [8.544, 1.323, 6.426], [1.654, 8.799, 6.931], [7.317, 7.693, 6.408], [6.32, 3.353, 6.462], [5.101, 7.832, 11.111], [7.183, 4.17, 10.114], [10.498, 6.438, 8.852], [4.367, 7.688, 12.484], [0.361, 4.927, 11.196], [3.289, 8.769, 6.761], [4.272, 9.977, 7.28], [6.109, 0.568, 12.589], [7.288, 1.32, 14.683], [6.122, 6.79, 14.938], [1.027, 1.058, 6.142], [5.991, 3.176, 9.523], [3.034, 5.487, 8.327], [5.705, 1.755, 10.301], [7.544, 6.204, 7.05], [8.802, 6.183, 10.76], [8.376, 9.32, 8.291], [3.436, 1.413, 15.769], [6.644, 5.216, 14.512], [3.107, 3.1, 7.436], [0.102, 6.146, 7.272], [7.594, 2.522, 5.878], [7.888, 10.376, 6.01], [4.656, 1.59, 14.584], [9.104, 5.886, 6.743], [1.35, 9.315, 8.472], [2.066, 1.156, 11.758], [8.625, 0.448, 10.687], [0.576, 7.542, 11.296], [2.081, 4.222, 7.972], [1.308, 1.248, 7.747], [0.946, 4.78, 6.964], [2.177, 1.953, 5.364], [2.696, 0.047, 15.578], [8.712, 1.345, 8.071], [5.201, 0.478, 11.272], [7.343, 9.203, 7.011], [6.665, 4.953, 6.47], [5.704, 9.616, 14.815], [1.139, 9.95, 5.883], [5.352, 9.446, 10.681], [3.849, 5.576, 9.715], [8.544, 0.18, 9.195], [5.803, 9.532, 7.402], [6.145, 2.661, 7.941], [0.892, 7.412, 6.622], [7.179, 6.339, 8.629], [5.321, 4.77, 13.605], [1.488, 3.598, 9.344], [5.957, 0.601, 14.241], [2.012, 0.276, 8.859], [4.918, 3.121, 5.626], [2.928, 5.134, 10.996], [10.025, 1.533, 5.782], [1.562, 0.821, 10.259], [9.502, 9.949, 16.393], [4.799, 4.262, 9.618], [3.613, 2.255, 6.136], [4.309, 7.103, 9.841], [7.823, 9.081, 19.888], [2.513, 9.585, 22.501], [9.519, 7.913, 23.632], [0.78, 5.477, 22.023], [0.793, 3.567, 20.874], [9.461, 2.546, 21.469], [0.688, 4.288, 18.986], [9.529, 4.487, 22.529], [10.213, 6.845, 16.324], [6.061, 7.961, 20.046], [7.77, 6.668, 23.759], [9.637, 1.793, 19.549], [7.762, 1.083, 21.195], [6.018, 1.521, 23.206], [4.558, 6.309, 19.966], [7.774, 6.326, 20.079], [2.359, 5.103, 14.053], [4.037, 5.097, 16.149], [6.268, 7.308, 18.081], [4.26, 0.186, 23.038], [7.762, 0.185, 23.05], [6.017, 7.922, 23.625], [4.717, 9.326, 19.794], [4.281, 3.6, 20.989], [1.689, 6.72, 16.776], [2.396, 10.045, 18.198], [4.272, 9.108, 24.342], [9.522, 10.392, 17.955], [9.52, 1.517, 23.222], [0.781, 0.456, 19.282], [2.058, 4.55, 16.262], [4.149, 0.586, 19.128], [4.28, 5.48, 22.022], [4.196, 1.609, 17.188], [2.519, 1.521, 23.204], [0.413, 5.985, 20.04], [2.508, 7.014, 21.825], [7.814, 5.764, 18.064], [4.254, 1.092, 21.222], [0.931, 3.125, 17.304], [8.258, 6.298, 16.172], [2.595, 2.554, 21.473], [6.03, 4.494, 22.518], [10.767, 8.901, 16.202], [0.759, 0.183, 23.049], [6.01, 7.014, 21.819], [4.27, 6.666, 23.762], [6.444, 6.858, 11.063], [0.765, 9.103, 24.35], [10.611, 4.921, 15.658], [6.156, 8.747, 16.617], [7.759, 9.106, 24.35], [1.094, 0.481, 12.781], [2.529, 4.491, 22.52], [0.77, 6.662, 23.768], [7.768, 3.592, 20.984], [7.785, 5.478, 22.021], [2.46, 1.734, 19.547], [10.068, 7.123, 14.284], [7.851, 2.033, 17.539], [6.019, 9.586, 22.49], [7.798, 0.711, 19.062], [0.405, 9.226, 20.03], [4.369, 5.965, 18.015], [9.541, 7.862, 19.994], [6.01, 2.605, 21.41], [2.516, 7.917, 23.63], [5.93, 1.794, 19.382], [2.392, 8.175, 14.563], [0.781, 1.092, 21.286], [9.523, 7.01, 21.824], [9.513, 9.581, 22.504], [2.354, 8.791, 16.515], [6.284, 10.23, 17.79], [10.111, 4.992, 13.501], [9.67, 2.986, 13.9], [9.354, 4.506, 18.158], [2.572, 4.86, 18.312], [3.943, 6.749, 14.421], [2.033, 2.85, 11.871], [5.997, 4.737, 18.133], [2.647, 2.757, 15.294], [3.655, 3.572, 13.584], [8.026, 7.745, 14.132], [3.671, 0.853, 11.75], [9.422, 2.902, 16.208], [6.024, 2.863, 17.136], [8.995, 0.996, 13.3], [9.084, 9.316, 13.201], [0.742, 8.715, 13.209], [9.399, 7.263, 18.135], [6.985, 4.049, 15.589], [8.177, 9.024, 16.01]]}, "notes_on_the_results": {"known_limit": "Where our DFT code holds a lanthanide's 4f shell in the core, it uses pslibrary's PAW files with an added f projector. That projector was set by agreement with VASP, so a repeat in VASP isn't wholly independent. "}, "run_times": ["melt and quench of 2 cells with the learned potential PET-MAD, 64 runs (164 atoms): 3,252 to 5,712 s each on 4 vCPUs (AMD EPYC, Intel Xeon).", "r²SCAN relaxation in VASP, 128 runs (164 atoms): 1,380 to 11,804 s each on 16 vCPUs (AMD EPYC, Intel Xeon).", "HSE06 single point in VASP, 4 runs (164 atoms): 1,364 to 2,276 s each on 16 vCPUs (AMD EPYC)."]}